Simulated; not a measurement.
{"formula": "Ga7AlP8", "space_group": "F-43m", "property": "barrier to an ion's migration", "of": {"ion": "Al", "charge": 3, "mechanism": "interstitial", "path": "the easiest"}, "method": {"name": "HSE06 in a supercell, on paths from nudged elastic bands in the learned potential PET-MAD", "program": "The DFT code, with UPET 0.3.1 and ASE 3.30 for the paths", "known_error": "In our tests on 21 barriers of charged defects in insulators, nearly all of them vacancies, HSE06 missed the measured one by 0.16 eV on average and was too low in 17, where r²SCAN missed by 0.13 eV; none of those had a charge of over 2, for which supercells err more."}, "notes": ["The barrier is the least energy, above the lowest form of one isolated interstitial, at which the hops that were found join into an endless path. The energy to make the interstitial, its binding to other defects, and zero-point motion are left out.", "The supercell has 64 atoms and repeats every 10.9 Å, with the crystal's lattice held. The interstitial is made by adding Al³⁺, against a uniform background charge, so no polaron goes with it. A real interstitial may take a lower charge than that. The lattice is r²SCAN's, and HSE06's own could give another barrier. The potential has no notion of charge, so its own energies may be those of another charge.", "The potential's own values, the hops' lengths and the size corrections come from structures that the learned potential PET-MAD relaxed and DFT didn't. The potential was trained on r²SCAN, and has no notion of charge.", "Each energy has its own size correction, for the strain between the defect and its periodic copies, which the potential finds in a cell of 256 atoms.", "HSE06 samples the supercell's whole zone with one special k-point.", "DFT starts each form from the potential's structure, and can relax it into another, so two forms with one energy in DFT may have become the same.", "The search follows a limited number of forms and hops, and can miss a lower path.", "Fixed settings of the search for hops, unless a run says otherwise: BFGS relaxes the defect's forms to 0.015 eV/Å or for 150 steps, whichever comes first. A band starts with 5 to 9 images between its ends, and has springs of 1 eV/Å² and the improved tangent. FIRE moves it to 0.3 eV/Å or for 25 steps, and then, with its top image climbing and looser limits for the others, to 0.04 eV/Å or for 80 steps. A band that passes a resting place is split there. A top image that hasn't settled is then moved on its own, by BFGS. A hop is given up if its ends relax to other places, if over 0.12 eV/Å is left on its top image, or if an atom jumps over 2.2 Å between images. In a larger cell BFGS relaxes each form and saddle to 0.01 eV/Å or for 110 steps, with a saddle kept from moving along its band. Any band still running 120 minutes into the search is stopped, and so is any relaxation at 180 minutes.", "Fixed settings of DFT's correction of a hop: it takes up to 10 quasi-Newton steps, which start from the potential's force constants and move no atom over 0.2 Å. They end once the next is predicted to change the energy by under 0.02 eV, or 0.06 after the last that is allowed, and that change is added. A saddle whose first forces reach 0.15 eV/Å (rms) is also tested by a step off it, if any step is left. HSE06 takes its own such steps after the semilocal functional's, from that one's geometry and force constants wherever it has settled the cell.", "The remaining notes are on the crystal's structure and ground state.", "The gap in r²SCAN is typically 20 to 30% too narrow, by our tests."], "structure": {"cell": {"a": 10.912}, "sites": [["Ga", "4a", 0, 0, 0], ["Ga", "24g", 0.0001, 0.25, 0.25], ["Al", "4b", 0.5, 0.5, 0.5], ["P", "16e", 0.375, 0.375, 0.375], ["P", "16e", 0.875, 0.875, 0.875]], "relaxed_in": "r²SCAN", "starting_structure": "an ordered model of a disordered alloy, made by putting other elements into a structure from the Materials Project or the Crystallography Open Database and relaxing it with the learned potential PET-OMat"}, "values": {"barrier_eV": 1.25, "path_crosses_the_crystal": "in all three directions", "hops_calculated_in_DFT": [{"between": "form A and form D", "length_Å": 2.23, "direction": "along ⟨111⟩", "saddle_above_the_lowest_form_eV": 1.21}, {"between": "form B and form D", "length_Å": 2.41, "direction": "along ⟨111⟩", "saddle_above_the_lowest_form_eV": 1.25}], "energy_above_the_lowest_form_eV": {"form B": 0.0, "form A": 0.01, "form C": 0.03}, "neighbours_of_the_moving_ion": {"at_the_limiting_saddle": "3 P at 2.31 to 2.34 Å and 2 Ga at 2.56 Å", "nearest_other_atom_there": "Al at 2.60 Å", "nearest_P_there_had_they_not_moved": "2.27 to 2.34 Å"}, "size_correction_in_the_barrier_eV": 0.02, "by_the_learned_potential_alone": {"barrier_eV": 1.23, "energies_along_the_limiting_hop_without_size_correction_eV": [0.01, 0.3, 0.91, 1.2, 1.06, 0.74, 0.63], "limiting_hop_bows_by_Å": 0.0}}, "ground_state": {"method": "r²SCAN", "program": "dft", "energy_above_hull_meV_per_atom": 2, "magnetic_order": "none"}, "notes_on_the_results": {"notes": ["As the potential relaxes it, without DFT, the interstitial can rest in several forms. Form A is at (0.25, 0.25, 0.75), with 4 P at 2.38 Å and 6 Ga at 2.88 Å. Form B, which is 0.01 eV higher, is at (0.25, 0.00, 0.00), with 4 P at 2.38 Å and 5 Ga at 2.87 Å. Form C, which is 0.12 eV higher, is at (0.25, 0.75, 0.75), with 4 P at 2.36 Å and 6 Ga at 2.90 Å. Form D, which is 0.71 eV higher, is at (0.13, 0.13, 0.63), with 3 Ga at 2.57 Å and 6 P at 2.65 to 2.80 Å.", "For 1 of the other forms, DFT's energy is that of a structure which the potential relaxed and DFT didn't, since DFT's forces on it were already small.", "For comparison, r²SCAN by the DFT code puts the limiting saddle 1.23 eV above the same form of the interstitial, with the same correction for the cell's size, where HSE06 has 1.25.", "On the interstitial and the saddle as r²SCAN had relaxed them, HSE06 found forces of 0.03 and 0.06 eV/Å (rms), so small that the gain from relaxing was only estimated.", "In the supercell the potential has 1.20 eV for the saddle that limits its own easiest path, and on the same structures, with no atom moved, a second potential, PET-OMat, has 1.15 eV."]}, "run_times": {"this_property": ["HSE06 single point, 7 runs: from 15 s (16 atoms, 16 k-points) to 55 s (65 atoms, 1 k-point, charged cell) on 16 vCPUs (AMD EPYC), summing to 5.0 min.", "r²SCAN single point, 11 runs: from 8 s (16 atoms, 16 k-points) to 29 s (65 atoms, 1 k-point, charged cell) on 4 vCPUs (AMD EPYC), summing to 3.7 min.", "The learned potential PET-MAD, relaxations and nudged elastic bands for an interstitial's hops (65 atoms, at least 2 paths, minima and saddles relaxed again with 257 atoms): 3.2 min on 16 vCPUs (AMD EPYC).", "The learned potential PET-MAD, finite-difference Hessian to precondition DFT's steps, 5 runs (65 atoms): 49 to 54 s each on 4 vCPUs (AMD EPYC), summing to 4.3 min.", "Together these used 2.7 vCPU-hours."]}}